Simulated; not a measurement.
{"formula": "Ba8P5I", "space_group": "I-4", "property": "electric field gradients and quadrupole couplings", "method": {"name": "r²SCAN+rVV10", "program": "dft", "known_error": "In our tests on 74 crystals, 83 quadrupole couplings of various elements lay typically 10% from the measured ones, and within 25% four times in five, though small ones can be far off."}, "notes": ["The gradients are for atoms at rest. Vzz is the tensor's principal value of largest size. A coupling is the size of eQVzz/h, for the isotope's tabulated quadrupole moment Q (Stone, IAEA, INDC(NDS)-0833, 2021). A site's number counts its element's sites in the structure's order.", "Spin–orbit coupling is left out, which can move the gradients at and beside I. In our tests it moved some heavy elements' by next to nothing, and Bi's in Bi₂Se₃ by over half.", "The remaining notes are on the crystal's structure and ground state.", "The gap in r²SCAN+rVV10 is typically 20 to 30% too narrow, by our tests."], "caution": "Some of these results are doubtful; see the notes after them.", "values": {"sites": {"Ba1": {"Vzz_1e21_V_per_m2": 5.01, "asymmetry": 0.38, "isotope": "137Ba", "quadrupole_coupling_size_MHz": 28.6, "highest_NQR_line_MHz": 14.6}, "Ba2": {"Vzz_1e21_V_per_m2": -9.58, "asymmetry": 0.99, "isotope": "137Ba", "quadrupole_coupling_size_MHz": 54.7, "highest_NQR_line_MHz": 31.5}, "P1": {"Vzz_1e21_V_per_m2": 2.49, "asymmetry": 0.0}, "P2": {"Vzz_1e21_V_per_m2": 2.18, "asymmetry": 0.74}, "I": {"Vzz_1e21_V_per_m2": 3.33, "asymmetry": 0.0, "Vzz_axis": "along c", "isotope": "127I", "quadrupole_coupling_size_MHz": 55.5, "highest_NQR_line_MHz": 16.6}}}, "structure": {"cell": {"a": 9.888, "c": 9.789}, "sites": [["Ba", "8g", 0.0642, 0.3072, 0.9324], ["Ba", "8g", 0.082, 0.1621, 0.3118], ["P", "2a", 0, 0, 0], ["P", "8g", 0.1338, 0.2441, 0.6238], ["I", "2c", 0, 0.5, 0.25]], "relaxed_in": "r²SCAN+rVV10", "starting_structure": "a guess, made by putting other elements into another crystal's structure, and relaxing or resizing it with learned potentials"}, "ground_state": {"method": "r²SCAN+rVV10", "program": "dft", "energy_above_hull_meV_per_atom": 0, "magnetic_order": "none"}, "notes_on_the_results": {"notes": ["By Löwdin's projections, I's p orbital along the axis of Vzz holds 1.73 electrons, and the two across it 1.73 each on average. These counts move charge from anions to cations, so they compare only between sites with like neighbours, and to about 0.03 electron. In our tests an imbalance of under 0.2 electron followed the gradient poorly.", "Where the asymmetry is near 1, Vzz's sign and axis say little."]}, "run_times": {"this_property": ["r²SCAN+rVV10 single point with electric field gradients (14 atoms, 96 k-points): 6 s on 16 vCPUs (AMD EPYC).", "r²SCAN+rVV10 single point (14 atoms, 96 k-points): 20 s on 16 vCPUs (Intel Xeon).", "Together these used 6.9 vCPU-minutes."]}}